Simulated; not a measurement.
{"formula": "RbCoVCl6", "space_group": "C2", "property": "magnetic ordering temperature, exchange couplings and magnons", "method": {"name": "r²SCAN+U+rVV10 (U = 2.3 eV on Co and 1 eV on V) fit to collinear orders' energies, with a classical Monte Carlo", "program": "The DFT code and UppASD 6.0.2", "known_error": "On oxides and fluorides with a U it was mostly too low, and came within a quarter of the measured ordering temperature for 7 of 9 in our first test but only 1 of 11 in a second, where it gave 0.1 to 2 times the measured one, and it was far too high for a ferromagnetic iodide."}, "notes": ["These values belong to the calculated collinear order, which may well not be the real one, and another order would have others.", "The couplings are from the energies of collinear orders, with the relaxed crystal held. 17 runs were made, in cells of up to 18 atoms. The k-meshes have 24 to 45 points.", "The model leaves out anisotropy, which can hold a collinear order against a small gain.", "The Curie–Weiss temperature is much rougher than an ordering temperature, and can have the wrong sign where couplings compete.", "A coupling's neighbours are the number of such pairs that an atom of its first site has, on average.", "With a U the couplings and magnons may still be too strong. Classical spins order too low, which can hide that in the temperature.", "The remaining notes are on the crystal's structure and ground state.", "The crystal's structure is within 0.1 Å of space group P312.", "In our tests on five chlorides and bromides, the gap in r²SCAN with a U was up to 1.5 eV too narrow.", "r²SCAN+U+rVV10 can choose the wrong magnetic order, or give one to a crystal that really has none.", "With a U, an order of the d orbitals can distort a crystal far more than it really does."], "caution": "Some of these results are doubtful; see the notes after them.", "values": {"curie_temperature_K": null, "mean_field_temperature_K": null, "curie_weiss_temperature_K": -15, "model_keeps_the_order": false, "magnon_bandwidth_meV": null, "mean_spins_with_what_they_induce_μB": {"Co": 3.0, "V": 2.0}, "chief_couplings": [{"pair": "Co–V", "distance_Å": 3.61, "neighbours": 2, "spins": "opposed", "J_meV": -1.82}, {"pair": "Co–V", "distance_Å": 3.63, "neighbours": 1, "spins": "opposed", "J_meV": -0.35}, {"pair": "Co–V", "distance_Å": 7.21, "neighbours": 1, "spins": "opposed", "J_meV": -0.05}, {"pair": "Co–Co", "distance_Å": 6.26, "neighbours": 2, "spins": "parallel", "J_meV": -0.06}, {"pair": "Co–Co", "distance_Å": 6.26, "neighbours": 4, "spins": "parallel", "J_meV": -0.03}, {"pair": "Co–Co", "distance_Å": 7.26, "neighbours": 2, "spins": "parallel", "J_meV": -0.02}, {"pair": "V–V", "distance_Å": 6.26, "neighbours": 2, "spins": "parallel", "J_meV": -0.12}, {"pair": "V–V", "distance_Å": 6.26, "neighbours": 4, "spins": "parallel", "J_meV": 0.02}]}, "structure": {"cell": {"a": 6.265, "b": 10.844, "c": 7.261, "beta": 90.53}, "sites": [["Rb", "2a", 0, 0, 0], ["Co", "2b", 0, 0.6675, 0.5], ["V", "2b", 0, 0.3326, 0.5], ["Cl", "4c", 0.1226, 0.4977, 0.6937], ["Cl", "4c", 0.1795, 0.1877, 0.691], ["Cl", "4c", 0.187, 0.8189, 0.6886]], "relaxed_in": "r²SCAN+U+rVV10 (U = 2.3 eV on Co and 1 eV on V)", "starting_structure": "a calculated one from the Alexandria database"}, "ground_state": {"method": "r²SCAN+U+rVV10", "program": "dft", "energy_above_hull_meV_per_atom": 32, "magnetic_order": "ferrimagnetic", "kind_of_order_is_decided_in_this_method": false}, "notes_on_the_results": {"notes": ["They are fitted to E = −Σ J e·e over pairs of unit vectors, so a positive J favours parallel spins. There are 8 couplings, out to 7.3 Å, which take in those of longer bonds. The fit has no separate term for 2 bonds within that reach, the shortest at 7.24 Å, so their couplings are either missing or taken in by others. The fit misses the energies by 0.01 meV per spin, where those energies span 4.1 meV per spin.", "All of one atom's couplings add up to: Co +3.74, V +3.89 meV. In such a sum each counts as positive where it favours this order. In the model, parallel spins lie 4.0 meV per spin above this order, with the structure held.", "Cooled in UppASD, the model ends in another collinear order, 0.02 meV per spin below this order. That gain is 1.2% of the cooled state's energy. In that state the Co–Co pairs at 7.26 Å that are parallel in this order have a mean cosine of −1.00.", "In a classical Monte Carlo (UppASD) the cooled state orders at 5.0 K, against 15 K in mean field. Since that state isn't the collinear order that was calculated, neither of its temperatures is given as a value. In one direction its order has next to no stiffness, since its layers or chains are hardly coupled or since couplings cancel, and a lone layer or chain of such spins never quite orders. So the Monte Carlo's figure is only an estimate: the temperature at which the order spreads across the finite sample that was simulated, or across one of its layers. Whether and where the real crystal orders would depend on its anisotropy and on quantum fluctuations, which are left out. In a ferrimagnet the Curie–Weiss temperature describes only the susceptibility far above the transition, and says little about the transition itself.", "With the same couplings, quantum spins that all had one S would have mean-field and Curie–Weiss temperatures (S + 1)/S times as large as these classical ones. But the model's moments differ in size, and if the real spins do too, no such factor holds.", "The remaining notes are on the crystal's structure and ground state.", "The crystal's relaxation began in space group P312 with 9 atoms in the primitive cell, and didn't keep that symmetry.", "The magnetic order is undecided, since the lowest states are too close to rank with confidence."]}, "run_times": {"this_property": ["r²SCAN+U+rVV10 single point, 2 runs (9 atoms, 45 k-points, spin-polarised): 22 to 25 s each on 4 vCPUs (Intel Xeon).", "r²SCAN+U+rVV10 single point, 15 runs (18 atoms, 24 k-points, spin-polarised): 15 s to 2.5 min each on 16 vCPUs (Intel Xeon), summing to 8.8 min.", "UppASD, classical Heisenberg Monte Carlo temperature scan with the model's ground state (2 spins and 11 couplings per cell, supercells of some thousands of spins): 23 s on 16 vCPUs (Intel Xeon).", "Together these used 2.5 vCPU-hours."]}}